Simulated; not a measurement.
{"formula": "MgGa2Se2S2", "space_group": "R-3m", "property": "lattice thermal conductivity", "of": {"temperature_K": 600}, "method": {"name": "the phonons' Boltzmann equation with three-phonon, four-phonon and isotope scattering, and wave-like tunnelling between branches, on forces from r²SCAN+rVV10", "program": "The DFT code, phono3py 4.13 and FourPhonon 1.3, with our own scripts for the force constants", "known_error": "In our test of r²SCAN+rVV10 near 300 K on 14 crystals of layers or chains, and none of molecules, it was typically a factor of 1.4 from the measured value, and mostly too high."}, "notes": ["The crystal is taken as perfectly ordered, and any mixing of its elements on one kind of site, as in a solid solution, would usually lower the conductivity, and greatly if their masses differ widely.", "The conductivity is a mean over directions, for the perfect lattice as it is at 0 K, whether or not that survives to this temperature.", "The force constants were fitted to the forces in 114 randomly displaced supercells, with Born charges found by perturbation theory with r²SCAN.", "Across weak bonds the value is the least sure: in three layered crystals, other random supercells moved it by 11 to 24%, and the ratio of the best direction to the worst by up to 37%.", "The strongest bonds set the cubic forces' share, which says little of a loosely held atom.", "The carriers' medians are weighted by the heat that each mode carries, and that of the free path needn't be the product of the other two. These medians follow whichever modes still carry the heat, so more scattering can raise them.", "The carriers' speed along a direction is only its part that way, and the figures that name no direction are of the mean.", "Branches are counted from the lowest at each wavevector.", "The phonons' mesh has 1,521 wavevectors, and a listed mode's share of the heat is that of all its equivalent wavevectors together. The modes nearest Γ also stand for the longer waves that the mesh misses, so their shares, and those of the lowest frequencies, depend on the mesh.", "Tunnelling between branches is in the conductivity, and is left out of the shares of the heat and of the medians.", "Wavevectors q are in the reciprocal axes of the conventional cell.", "The remaining notes are on the crystal's structure and ground state.", "The gap in r²SCAN+rVV10 is typically 20 to 30% too narrow, by our tests."], "caution": "Some of these results are doubtful; see the notes after them.", "values": {"conductivity_W_per_m_K": 6.1, "conductivity_by_axis_W_per_m_K": {"a": 8.5, "b": 8.5, "c": 1.2}, "isotopically_pure_conductivity_W_per_m_K": 6.2, "conductivity_in_100_nm_grains_W_per_m_K": 4.2, "conductivity_by_axis_within_one_100_nm_grain_W_per_m_K": {"a": 6.0, "b": 6.0, "c": 0.59}, "frequency_below_which_heat_is_carried_in_100_nm_grains_cm-1": {"50%": 71, "90%": 120}, "percent_of_heat_by_the_lowest_three_branches_in_100_nm_grains": 53, "lattice_thermal_diffusivity_mm2_per_s": 3.4, "isochoric_heat_capacity_MJ_per_m3_K": 1.8, "heat_carriers": {"median_free_path_nm": 33, "median_speed_km_per_s": 2.4, "median_lifetime_ps": 13, "percent_of_heat_capacity_that_carries_half_the_heat": 2.0}, "heat_carriers_along_the_best_direction": {"median_speed_km_per_s": 2.0, "median_lifetime_ps": 13, "percent_of_heat_capacity_that_carries_half_the_heat": 1.6}, "heat_carriers_along_the_worst_direction": {"median_speed_km_per_s": 1.7, "median_lifetime_ps": 49, "percent_of_heat_capacity_that_carries_half_the_heat": 0.05}, "frequency_below_which_heat_is_carried_cm-1": {"50%": 63, "90%": 109}, "percent_of_heat_by_frequency_cm-1": {"0 to 20": 7, "20 to 40": 17, "40 to 60": 23, "60 to 80": 25, "80 to 100": 15, "100 to 120": 6, "120 to 140": 3, "over 140": 5}, "percent_of_heat_by_branch": {"1": 17, "2": 21, "3": 21, "4": 16, "5": 7, "6": 5, "7 to 21": 13}, "modes_that_carry_the_most_heat": [{"branch": 3, "at": "q = (1/13, 0, 0)", "equivalent_wavevectors": 6, "frequency_cm-1": 39, "speed_km_per_s": 4.8, "lifetime_ps": 29, "percent_of_heat": 2.6}, {"branch": 3, "at": "q = (0, 1/13, 1/3)", "equivalent_wavevectors": 6, "frequency_cm-1": 40, "speed_km_per_s": 4.7, "lifetime_ps": 28, "percent_of_heat": 2.1}, {"branch": 3, "at": "q = (1/13, 0, 1/3)", "equivalent_wavevectors": 6, "frequency_cm-1": 39, "speed_km_per_s": 4.7, "lifetime_ps": 26, "percent_of_heat": 2.0}, {"branch": 4, "at": "q = (1/13, 1/13, 1/3)", "equivalent_wavevectors": 12, "frequency_cm-1": 65, "speed_km_per_s": 3.7, "lifetime_ps": 24, "percent_of_heat": 1.5}, {"branch": 3, "at": "q = (0, 0, 1/3)", "equivalent_wavevectors": 2, "frequency_cm-1": 10, "speed_km_per_s": 3.4, "lifetime_ps": 350, "percent_of_heat": 1.5}, {"branch": 1, "at": "q = (1/13, 0, 0)", "equivalent_wavevectors": 6, "frequency_cm-1": 15, "speed_km_per_s": 2.3, "lifetime_ps": 62, "percent_of_heat": 1.5}, {"branch": 3, "at": "q = (0, 1/13, 2/3)", "equivalent_wavevectors": 6, "frequency_cm-1": 41, "speed_km_per_s": 4.4, "lifetime_ps": 27, "percent_of_heat": 1.4}, {"branch": 4, "at": "q = (1/13, 1/13, 2/3)", "equivalent_wavevectors": 12, "frequency_cm-1": 64, "speed_km_per_s": 3.4, "lifetime_ps": 25, "percent_of_heat": 1.3}], "heat_capacity_weighted_anharmonic_linewidth_percent_of_frequency": 2.9, "cubic_forces_at_classical_thermal_displacements_percent_of_harmonic": 25, "four_phonon_percent_of_heat_carrying_phonons_scattering": 14, "tunnelling_percent_of_conductivity": 3}, "structure": {"cell": {"a": 3.806, "c": 37.604}, "sites": [["Mg", "3a", 0, 0, 0], ["Ga", "6c", 0, 0, 0.2401], ["Se", "6c", 0, 0, 0.1227], ["S", "6c", 0, 0, 0.2982]], "relaxed_in": "r²SCAN+rVV10", "starting_structure": "a calculated one, made by putting other elements into a structure from the Materials Project or the Crystallography Open Database and relaxing it with the learned potential PET-OMat"}, "ground_state": {"method": "r²SCAN+rVV10", "program": "dft", "energy_above_hull_meV_per_atom": 0, "magnetic_order": "none"}, "notes_on_the_results": {"notes": ["The conductivity would be 19% higher without four-phonon scattering, and 7% lower in the relaxation-time approximation.", "Our own correction for the longest sound waves, which phono3py's mesh samples poorly, gives 6% of the conductivity.", "The grains' walls are taken to scatter every phonon. The conductivity in grains includes 0.17 W/(m K) of tunnelling, which was calculated again with the walls' scattering added to the modes' widths. The values by axis within one grain include tunnelling.", "By the fitted force constants, the lowest optical mode at Γ is 38 cm⁻¹, moving the atoms mostly perpendicular to c, with 51% of its kinetic energy on Se and 48% on Ga; and the lowest mode of the waves that double the cell, at q = (0, 0, 3/2), is 17 cm⁻¹, moving the atoms mostly perpendicular to c, with 39% of its kinetic energy on Se, 35% on Ga and 18% on S. Under 40 cm⁻¹ the fit can be off by tens of cm⁻¹, and can hide a weak instability. A mode can be low because its atoms are heavy, so these shares needn't show which atom is held most loosely.", "A separate calculation of its harmonic spectrum, by frozen waves, found no imaginary mode at its own wavevectors."]}, "run_times": {"this_property": ["Drawing of randomly displaced supercells: 1 s on 4 vCPUs (AMD EPYC).", "r²SCAN+rVV10 single point, 104 runs: from 6 s (21 atoms, 20 k-points) to 16 s (28 atoms, 20 k-points) on 16 vCPUs, summing to 18 min.", "r²SCAN+rVV10 single point, 14 runs (21 atoms, 18 k-points): 15 to 20 s each on 4 vCPUs (AMD EPYC), summing to 4.1 min.", "r²SCAN DFPT permittivity and Born charges with their ground state (7 atoms, 98 k-points, further k-points of its own for the field's response): 13 s on 16 vCPUs (AMD EPYC).", "phono3py and FourPhonon, phonon Boltzmann transport with three-phonon scattering and randomly sampled four-phonon processes, after a fit of force constants to given forces (7 atoms, 1,521 three-phonon q-points): 4.1 min on 16 vCPUs (AMD EPYC).", "Together these used 6.2 vCPU-hours."]}}